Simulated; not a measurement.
{"formula": "CsInNpCl6", "space_group": "P312", "property": "magnetic ground state among collinear orders", "method": {"name": "r²SCAN+U (U = 1 eV on Np)", "program": "dft", "known_error": "Our tests don't give its error for the magnetic order of a compound of Np or Pu, and it can choose the wrong order, or give one to a crystal that really has none."}, "notes": ["The moments are spins alone, and a site's is that within a sphere whose radius is about 0.4 of its atom's shortest bond.", "The values with spin–orbit coupling rest on a further run, with no atom moved and the spins started along c. All the others leave it out. A small change in an actinide's spin doesn't show that the coupling matters little.", "The moments on neptunium are the spins alone, without the orbital moment, which opposes the spin and is usually as large or larger. The real moments on neptunium, and their order, may be quite different, or they may vanish."], "caution": "Some of these results are doubtful; see the notes after them.", "values": {"magnetic_order": "ferromagnetic", "kind_of_order_is_decided_in_this_method": false, "net_moment_μB_per_formula_unit": 3.0, "magnetisation_T": 0.097, "site_moments_μB": {"Np": 2.89}, "with_spin_orbit": {"sizes_of_spin_moments_μB": {"Np": 2.74}, "net_spin_moment_μB_per_formula_unit": 2.87}, "without_it_on_the_same_k_points": {"sizes_of_spin_moments_μB": {"Np": 2.89}, "net_spin_moment_μB_per_formula_unit": 3.0}}, "structure": {"cell": {"a": 7.794, "c": 6.885}, "sites": [["Cs", "1a", 0, 0, 0], ["In", "1d", "1/3", "2/3", 0.5], ["Np", "1f", "2/3", "1/3", 0.5], ["Cl", "6l", 0.397, 0.0495, 0.7162]], "relaxed_in": "r²SCAN+U (U = 1 eV on Np)", "starting_structure": "a calculated one from the Alexandria database"}, "ground_state": {"method": "r²SCAN+U", "program": "dft", "energy_above_hull_meV_per_atom": 131}, "notes_on_the_results": {"notes": ["The lowest orders that were compared lie within 1 meV per magnetic atom of each other, so in this method the crystal would order only below about 10 K, if at all, unless other pairs of spins couple more strongly.", "The magnetic order is undecided, since the lowest states are too close to rank with confidence. One of them has opposed spins and no net moment, and the values are for another.", "This is the lowest state found from five collinear starts. With the full k-points, and relaxed only where that promised a gain, the best other state, in which the share of Np–Np pairs that are opposed is all at 6.89 Å and 2/3 at 7.79 Å, lies within 0.1 meV per Np of it. The gap depends on the order: in r²SCAN+U and on the same k-points, another state, with opposed spins and no net moment, has a gap that is 0.08 eV wider.", "The electrons with a U may settle in several states, and this is the lowest that a search found in this cell. A run that starts from free atoms' orbitals, with high parallel spins, ends instead in a metal. That lies 90 meV per atom above the lowest state that a search of the orbitals finds, with both on a starting guess that a learned potential had relaxed and DFT hadn't."]}}